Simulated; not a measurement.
{"step": "IrCl(CO)3* → IrCl(CO)2* + CO*", "covered_by": "Al*, 12 in the cell, or 11.6 a nm²", "face": "Ir(111)", "about": "Part of a network of reactions for the thermal atomic layer deposition of Ir on itself. The slab was cut from the crystal at rev-vdW-DF2's lattice (a = 3.859 Å), and is 11.1 Å thick, with its lowest 67% of atoms held. In rev-vdW-DF2's tests of this slab with Cl, CO and an adatom, a finer k-mesh than the energies' moved an energy of adsorption by up to 0.02 eV (1.0%), a wider cell (where the site was the same) by 0.05 eV (2.3%), and more held layers by 0.06 eV (2.9%), where the percentages are of those energies' mean size.", "method": "Plane-wave PAW DFT in our DFT code. rev-vdW-DF2 made the structures and vibrations, from starts that learned potentials proposed, and r²SCAN+rVV10, optB88-vdW and RPBE are single points on those structures. optB88-vdW is close kin to rev-vdW-DF2, so their agreement shows little. RPBE has no dispersion, so it binds large fragments too weakly, to the slab and to each other. A star marks what is adsorbed. Energies are electronic, with no zero-point energy unless they say so. PET-MAD ran with D3 dispersion. The slab is Ir96, with its lowest 64 atoms held, in a cell of 1.03 nm² by 32.5 Å, with a dipole correction. Its k-mesh is 2×2 shifted for structures and 3×3 shifted for energies, which are extrapolated from a Gaussian smearing of 0.2 eV. Each energy had a search for lower electronic states. rev-vdW-DF2's also tested for a magnet, and the other methods have spin only where it found one. In a bond or a structure the slab's atoms are marked (s) and the layer's (l), and z is from the slab's highest atom under the layer alone. Atoms count as bonded within 1.22 times the sum of their covalent radii plus 0.1 Å, and hollows of different stacking aren't told apart. Wavenumbers are with the slab held still, so by the reduced mass the stretch of a bond to one of its atoms is too low, by up to about half where that atom is much the lighter. The layer is held still too, so the stretch of a heavy atom's bond to one of its light atoms can be several times too low. The layer serves as the surface. Its atoms stay near their places in the lowest arrangement found in which all touch the slab, and none of the slab's moves by over about 1.8 Å. Each energy is taken against that layer alone. Whatever the equation names is added to the whole layer. Whether such a layer would form, or last at a process's temperature, isn't tested here. Each reactant and product is at its lowest found, in a cell of its own with the whole layer. But IrCl(CO)3* was sought by landing the free molecule, so a lower form may lie behind a barrier. A path may pass through such a form, and the values still count from the given one.", "the_layer_alone_in_rev-vdW-DF2": {"copies_by_their_bonds": {"Al to 3 Ir": 12}, "contacts_of_bonding_length_between_copies": {"Al–Al": 24}}, "search": "The learned potential PET-MAD began 36 scans and 80 guesses with the bonds half made, and refined the lowest. DFT tried 4 of its lowest paths, and a lower one may exist. Moves between sites are taken to be faster than the step.", "known_errors": ["Against 15 barriers of small molecules on Ru, Rh, Ir and NiAl, derived from measurements (three are those of functionals that match molecular beams, one of them RPBE), the mean absolute error was 0.41 eV (46% of the mean size) in rev-vdW-DF2, 0.50 (55%) in r²SCAN+rVV10, 0.35 (39%) in optB88-vdW and 0.16 (18%) in RPBE. On average rev-vdW-DF2 put the 7 from the gas 0.56 eV (77%) too low, the 5 splittings on the surface 0.29 eV (31%) too low and the 3 recombinations 0.28 eV (22%) too high. In rev-vdW-DF2, 29 differences between them of over 0.2 eV (0.87 on average) were 58% off, and 86% had the right sign. So rev-vdW-DF2 missed our pass mark (0.2 eV and 25%, with differences under 50% off and 85% right in sign). RPBE met it. Trends between faces are barely tested. No measured case had a halogen, a precursor or a large ligand, or was on Mo or a silicide.", "In all 26 whole reactions that were checked against tabulated enthalpies (of metal halides, carbonyls and RuO₄), all four methods put the way from the gaseous precursor to the film too far uphill, by a mean 1.6 to 1.9 eV a molecule (47% to 57% of the mean size). Their spread doesn't show this error, and how it's shared among the steps is unknown.", "That check is of clean faces. Among spectators only two values were checked, water's binding among O on Ru and CO's barrier to burning among O on Rh (with 0.44 of a layer, against the measured 0.5), and the mean absolute error was 0.18 eV (20% of the mean size) in rev-vdW-DF2, 0.33 (37%) in r²SCAN+rVV10, 0.18 (21%) in optB88-vdW and 0.27 (30%) in RPBE. These are too few for a pass.", "A lower arrangement may exist. A fragment that is no step's reactant has seldom had such a start.", "Of 161 random states and tops on covered faces, a search twice as long from another seed found one lower by over 0.1 eV for 29 (18%), by 1.12 eV at most, and only a higher one for 25. It found one for 1 of the 2 that had none.", "In 14 random cases with no spin in the narrower cells, VASP's r²SCAN+rVV10 gave the saddles' heights over their two ends within 0.008 eV of this program's on average (1.0% of their mean size), and 0.04 eV at worst."], "outcome": "On the lowest proposed path DFT couldn't converge this step's saddle, so the barrier is only an estimate, which may be too high or too low. The top is no stationary point: DFT relaxed it with its reacting coordinates held where PET-MAD's path was highest, and with springs on any other bond within the adsorbate that was about to part. Its distances from the slab were held too, as a first relaxation slid away from that point or was otherwise unsound. ", "top_above_the_reactants_eV": {"clean": {"rev-vdW-DF2": 0.02, "r²SCAN+rVV10": 0.02, "optB88-vdW": 0.03, "RPBE": 0.02}}, "top_above_the_free_molecule_eV": {"clean": {"rev-vdW-DF2": -3.31, "r²SCAN+rVV10": -3.93, "optB88-vdW": -3.21, "RPBE": -1.54}}, "in_rev-vdW-DF2": {"apart": {"IrCl(CO)3*": "Ir to 1 Al; Cl to 1 Al"}, "at_the_top": {"bonds_to_the_slab_Å": {"O3–Al(l)": [1.98]}, "own_bonds_Å": {"Ir1–C2": 1.81, "C2–O3": 1.18, "Ir1–C4": 1.93, "C4–O5": 1.14, "Ir1–C6": 1.96, "C6–O7": 1.14, "Ir1–Cl8": 2.33}, "bader_charge_e": -0.32, "bader_charges_e": {"Ir1": 0.72, "C2": 0.84, "O3": -1.34, "C4": 1.03, "O5": -1.06, "C6": 1.02, "O7": -1.08, "Cl8": -0.46}, "work_function_eV": {"the_layer_alone": 4.6, "with_it": 4.86}, "wavenumbers_cm-1": "11i 7 18 33 36 53 57 84 97 99 103 343 350 366 393 414 472 508 534 556 600 1835 2044 2089", "structure_Å": "Ir1 0.00 0.00 6.48; C2 0.58 -0.21 4.78; O3 1.00 -0.39 3.69; C4 1.57 -0.92 7.14; O5 2.51 -1.47 7.48; C6 -1.61 1.01 6.02; O7 -2.55 1.62 5.79; Cl8 -0.72 0.22 8.68; Al(l) 1.85 -0.93 1.98"}}, "notes": ["Past the top further bonds part, to give Ir(CO)2* + CO* + Cl*, so the path doesn't end at the equation's products.", "The two faces' tops are bound in unlike ways, so their difference includes a change of path."], "doubts": ["Some of these results are doubtful; see the notes after them."], "notes_on_the_results": {"doubts": ["IrCl(CO)3* moves an atom of the slab or the layer by 1.29 Å, so it doesn't simply lie on the face as that was cut.", "In rev-vdW-DF2 3 of 4 starts of IrCl(CO)3* didn't stay as they were. The lowest of those became Ir(CO)3* + Cl*, 2.03 eV below the given state, which may be short-lived.", "On PET-MAD 79 of 112 starts of IrCl(CO)3* broke up, so it may split as it lands. Its state is only the lowest that stayed whole.", "On PET-MAD 22 of 64 starts of IrCl(CO)3* on the clean face broke up, so it may split as it lands. Its state is only the lowest that stayed whole."]}, "run_times": ["a search for a fragment's layers with the learned potential PET-MAD (116 atoms): 816 s on 16 vCPUs (AMD EPYC).", "anneals by molecular dynamics, and relaxations with a learned potential, and not DFT (108 atoms): 103 s on one shared H100.", "relaxations with a learned potential, and not DFT (108 atoms): 1 s on one shared H100.", "rev-vdW-DF2 relaxation of a slab in our DFT code, 4 runs (108 atoms): 67 to 76 s each on 16 vCPUs (AMD EPYC).", "rev-vdW-DF2 single point on a slab in our DFT code, with a search for lower electronic states, 4 runs (108 to 116 atoms): 66 to 938 s each on 16 vCPUs (AMD EPYC, Intel Xeon).", "a search for a fragment's poses with the learned potential PET-MAD (116 atoms): 1,555 s on 16 vCPUs (Intel Xeon).", "a search for a step's saddles with the learned potential PET-MAD (116 atoms): 5,714 s on 16 vCPUs (Intel Xeon).", "rev-vdW-DF2 search for a saddle and its ends in our DFT code, with the learned potential PET-MAD choosing the steps (116 atoms): 16,157 s on 16 vCPUs (Intel Xeon).", "r²SCAN+rVV10 single point on a slab in our DFT code, with a search for lower electronic states, 2 runs (108 to 116 atoms): 328 to 517 s each on 16 vCPUs (AMD EPYC, Intel Xeon).", "optB88-vdW single point on a slab in our DFT code, with a search for lower electronic states, 2 runs (108 to 116 atoms): 108 to 207 s each on 16 vCPUs (AMD EPYC, Intel Xeon).", "RPBE single point on a slab in our DFT code, with a search for lower electronic states, 2 runs (108 to 116 atoms): 89 to 104 s each on 16 vCPUs (AMD EPYC, Intel Xeon).", "rev-vdW-DF2 relaxation of a held top in our DFT code, with the learned potential PET-MAD choosing the steps (116 atoms): 197 s on 16 vCPUs (Intel Xeon).", "rev-vdW-DF2 force constants of an adsorbate by finite differences in our DFT code, 2 runs (116 atoms): 1,107 to 2,449 s each on 16 vCPUs (Intel Xeon)."]}